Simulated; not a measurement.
{"formula": "CsAgCl2", "space_group": "Cmcm", "property": "band gap", "method": {"name": "HSE06, without phonons or spin–orbit coupling, but for the values that name the coupling", "program": "dft", "known_error": "In our tests on 80 compounds of Cu or Ag, HSE06 missed the measured gap by 0.35 eV on average, and was usually too narrow."}, "notes": ["HSE06's band edges were sought on its k-mesh, at points where the ground state's bands lie at or near their edges, and where its own levels pointed to a narrower gap. So a place that symmetry doesn't fix is usually taken from those bands, and is only rough.", "Coordinates of k are in the reciprocal axes of the conventional cell."], "values": {"band_gap_eV": 3.79, "gap_type": "indirect", "valence_top_at": "near k = (0.45, 0.15, 0.5)", "conduction_bottom_at": "Γ", "least_direct_gap_eV": 4.25, "least_direct_gap_at": "Γ", "band_gap_with_spin_orbit_eV": 3.77}, "structure": {"cell": {"a": 4.348, "b": 19.109, "c": 5.576}, "sites": [["Cs", "4c", 0, 0.0838, 0.25], ["Ag", "4c", 0, 0.3007, 0.25], ["Cl", "4c", 0, 0.4325, 0.25], ["Cl", "4c", 0, 0.724, 0.25]], "relaxed_in": "r²SCAN+rVV10", "starting_structure": "a measured one from the Crystallography Open Database"}, "measured": ["The measured optical gap is 4.17 eV, at an unstated temperature, from a Tauc plot, on a polycrystal, taken here to be of the form with space group Cmcm (Cheng et al., Dalton Transactions, 2026).", "A measured optical gap includes the effect of vibrations, which usually narrow it, by as much as 1 eV in the widest gaps. The exciton's binding lowers it too, and only some calculations include that. It can lie above a calculated one where the gap is indirect or forbidden, or where it is read from a Tauc plot, which depends on the kind of transition that is assumed."], "ground_state": {"method": "r²SCAN+rVV10", "program": "dft", "energy_above_hull_meV_per_atom": 0, "band_gap_eV": 2.81, "magnetic_order": "none"}, "notes_on_the_results": {"notes": ["The gap with spin–orbit coupling is HSE06's, less the 0.02 eV that the coupling takes from the gap in r²SCAN on this structure."]}, "run_times": {"this_property": ["HSE06 single point with band energies (8 atoms, 48 k-points, bands at 1 k-point): 19 s on 16 vCPUs (AMD EPYC).", "r²SCAN single point, 2 runs (8 atoms): 7 s (40 k-points) and 11 s (160 k-points) on 4 vCPUs (AMD EPYC).", "r²SCAN single point with band energies, 4 runs (8 atoms, 40 k-points): from 6 s (bands at 10 k-points) to 14 s (bands at 76 k-points) on 4 vCPUs (AMD EPYC), summing to 37 s.", "r²SCAN+SOC single point with band energies (8 atoms, 40 k-points, with a search for the band edges over many further k-points): 7 s on 16 vCPUs (AMD EPYC).", "Together these used 11 vCPU-minutes.", "Of these, the runs added for a study of the band edges with spin–orbit coupling (methods run: r²SCAN, r²SCAN+SOC) used 5.5 vCPU-minutes.", "A calculation may also rest on runs that weren't added for it."]}}